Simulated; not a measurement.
{"formula": "Ni12ZnAs3", "space_group": "P4/mmm", "property": "Bader charges", "method": {"name": "r²SCAN, with Bader's analysis of the density", "program": "our DFT code", "known_error": "In our tests on over 100 crystals, our DFT code's and VASP's mean charges of an element differed by 0.01 e in the median, and by about 0.3 e at most, in perchlorates, where our DFT code's match a calculation with all the electrons."}, "notes": ["Sites are numbered by element in the order of the structure's list, and are given only where an element's atoms differ by 0.05 e or more.", "A Bader charge is not an oxidation state: in a salt it's usually smaller, and in an alloy it also counts how the atoms share the space.", "Our own script averages the atoms' charges, and gives any maximum of the density on a bond between two like atoms of a non-metal or metalloid to those atoms.", "Electrons between the atoms, as in an electride, count as an atom's unless the density has a maximum there."], "caution": "The crystal's structure or ground state is in some doubt; see the notes after the results.", "structure": {"cell": {"a": 3.542, "c": 14.206}, "sites": [["Ni", "1a", 0, 0, 0], ["Ni", "1b", 0, 0, 0.5], ["Ni", "2g", 0, 0, 0.253], ["Ni", "4i", 0, 0.5, 0.1254], ["Ni", "4i", 0, 0.5, 0.3754], ["Zn", "1c", 0.5, 0.5, 0], ["As", "1d", 0.5, 0.5, 0.5], ["As", "2h", 0.5, 0.5, 0.2434]], "relaxed_in": "r²SCAN", "starting_structure": "a calculated one from the Alexandria database"}, "values": {"mean_charges_e": {"Ni": 0.01, "Zn": 0.31, "As": -0.15}, "charges_of_unlike_sites_e": {"Ni1": -0.08, "Ni2": 0.05, "Ni3": 0.04, "Ni4": -0.03, "Ni5": 0.05}, "mean_basin_volumes_Å3": {"Ni": 10.5, "Zn": 10.5, "As": 13.9}}, "ground_state": {"method": "r²SCAN", "program": "our DFT code", "energy_above_hull_meV_per_atom": 38, "magnetic_order": "antiferromagnetic", "kind_of_order_is_decided_in_this_method": false}, "notes_on_the_results": {"notes": ["The remaining notes are on the crystal's structure and ground state.", "The magnetic order is undecided, since the lowest states are too close to rank with confidence. DFT often gives a metal weak moments that the real one lacks, so this one's may not be real."]}, "run_times": {"this_property": ["Our DFT code, r²SCAN single point with Bader charges (32 atoms, 784 k-points, spin-polarised): 8.6 min on 16 vCPUs (AMD EPYC)."]}}